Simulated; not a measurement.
{"material": "amorphous Sb₂₇Ge₂₂Sn₁₅Te₃₆", "nominal_atomic_percent": {"Ge": 22.0, "Sb": 27.0, "Sn": 15.0, "Te": 36.0}, "how_its_cells_were_made": "A learned potential (a NEP) cooled 6 melts of about 100 atoms (starting temperature 1200 K) at 0.7 K/ps, under 0.3 GPa, and another, PET-MAD, annealed them. VASP, in r²SCAN+rVV10 without spin, then relaxed each glass's atoms and volume at 0 K. The melts were cooled under a load, which was chosen to bring six trial glasses near their measured densities. So fast a quench leaves more disorder than a real glass has, and the composition may really crystallise or unmix.", "cell": "Number 6 of 6. One cell's values scatter about the glass's.", "atoms_in_the_cell": {"Ge": 23, "Sb": 28, "Sn": 15, "Te": 37}, "structure": {"method": "A learned potential's quench, last relaxed in r²SCAN+rVV10 by our DFT code.", "cubic_cell_side_angstrom": 14.894, "positions_angstrom": {"Ge": [[0.54, 2.14, 3.61], [6.94, 11.29, 13.13], [2.91, 12.83, 5.3], [9.71, 5.8, 13.41], [7.84, 8.35, 0.78], [8.65, 11.46, 9.6], [3.79, 3.26, 1.53], [10.38, 6.75, 9.44], [1.98, 12.26, 13.61], [1.53, 4.32, 0.51], [3.86, 4.5, 7.55], [11.91, 2.45, 1.28], [3.56, 13.06, 11.83], [14.16, 0.13, 4.36], [11.0, 10.16, 6.63], [1.87, 1.02, 12.99], [5.68, 3.2, 8.69], [11.75, 8.32, 8.01], [3.58, 9.33, 13.57], [3.9, 1.7, 14.41], [10.78, 9.41, 2.86], [5.81, 13.45, 12.68], [5.21, 1.61, 10.58]], "Sb": [[13.19, 11.08, 5.43], [0.02, 8.62, 14.52], [7.5, 11.02, 0.89], [0.65, 7.59, 6.24], [7.32, 3.46, 4.89], [7.34, 0.06, 11.07], [9.75, 1.76, 4.73], [12.77, 6.91, 5.9], [2.59, 6.97, 14.41], [2.65, 7.29, 2.36], [2.79, 0.38, 10.58], [6.12, 10.22, 7.14], [1.31, 10.05, 12.31], [10.43, 11.48, 1.18], [0.07, 14.11, 14.08], [11.64, 14.31, 10.79], [0.31, 10.26, 7.44], [0.09, 5.98, 2.21], [7.74, 11.26, 4.99], [8.86, 14.13, 7.0], [12.76, 14.31, 6.43], [13.26, 8.78, 3.71], [3.48, 11.17, 0.66], [5.51, 9.41, 11.71], [1.24, 9.89, 1.95], [6.36, 2.21, 2.42], [9.27, 8.89, 5.0], [10.74, 12.29, 8.19]], "Sn": [[14.83, 13.42, 8.39], [9.14, 5.68, 3.33], [13.32, 6.86, 12.17], [6.11, 7.13, 6.22], [0.33, 6.2, 8.72], [6.98, 5.49, 9.65], [10.58, 13.06, 3.82], [8.29, 1.77, 13.37], [5.56, 5.47, 0.46], [5.37, 10.56, 3.3], [12.45, 10.55, 13.77], [2.85, 4.23, 10.75], [12.29, 2.14, 7.49], [3.04, 14.1, 1.83], [12.09, 3.03, 12.0]], "Te": [[13.53, 9.41, 9.58], [13.75, 11.68, 1.15], [0.8, 12.95, 3.67], [5.71, 14.68, 0.1], [1.37, 3.59, 8.07], [11.52, 3.79, 3.64], [6.61, 12.97, 8.57], [6.28, 7.32, 2.66], [11.13, 0.54, 13.39], [1.71, 6.88, 11.04], [2.57, 14.31, 7.38], [13.85, 12.65, 11.89], [10.35, 7.38, 1.17], [13.81, 1.06, 9.87], [8.13, 3.97, 1.03], [10.57, 7.97, 11.94], [9.78, 1.31, 8.83], [0.37, 4.54, 4.63], [8.77, 0.17, 2.61], [4.4, 6.91, 8.59], [12.37, 4.9, 14.23], [5.09, 13.5, 3.88], [7.03, 7.21, 13.44], [6.13, 1.58, 6.67], [9.28, 11.86, 12.08], [14.76, 2.19, 1.08], [9.21, 3.89, 11.5], [8.04, 9.02, 9.05], [3.25, 10.26, 5.54], [0.79, 3.37, 12.6], [12.75, 5.17, 9.68], [12.48, 14.79, 2.36], [8.43, 5.54, 7.14], [4.31, 5.09, 5.04], [5.24, 3.28, 12.72], [3.11, 1.64, 3.63], [3.9, 11.19, 10.03]]}}, "density": {"method": "The volume that VASP's r²SCAN+rVV10 gave after the learned potential's quench.", "known_error": "It was about 4% under the measured density in 32 chalcogenide glasses and films.", "g_per_cm3": 5.82}, "thermal_conductivity": {"method": "Calculated by the harmonic theory of Allen and Feldman, in r²SCAN+rVV10 without spin, by our plane-wave PAW DFT code. That relaxed the cell's atoms again at its volume, to 0.003 eV/Å, and found its force constants by perturbation theory, at 300 eV and Γ. They were interpolated to 4×4×4 wavevectors. The long-ranged forces of the Born charges are left out in this cell, where the filled and empty levels at that k-point, which may be a defect's, lie within 0.5 eV, and the levels there are smeared by 0.05 eV. A mode's diffusivity sums its couplings to the others by the heat flux, and we gave that sum's delta function a Gaussian's standard deviation of 0.3 meV, which is four spacings of the lower half of the modes. The modes have Bose–Einstein statistics, and the structure is frozen at every temperature. Anharmonicity, the long free paths of sound waves, any electrons' heat and a film's interfaces are left out.", "known_error": "It usually reads low, and it failed its check on changes. For about 35 chalcogenide glasses and films at room temperature, it gave a median of about 0.75 of the measured value, and 0.6 to 1.15 for eight in ten. Most bulk selenides read about 0.7, as did Ge₂Sb₂Te₅, the best-measured film, while one laboratory's films and two Te-rich glasses mostly read high. It followed the changes among bulk Ge–Ga–Se glasses, but among like tellurides it did worse than assuming none. Other temperatures are unchecked, and many such glasses soften or crystallise below 600 K.", "at_300_k_w_per_m_k": 0.155, "along_x_y_and_z_at_300_k_w_per_m_k": [0.152, 0.166, 0.146], "by_temperature_w_per_m_k": {"100 K": 0.146, "150 K": 0.151, "200 K": 0.153, "250 K": 0.154, "300 K": 0.155, "400 K": 0.155, "500 K": 0.156, "600 K": 0.156}}, "run_times": ["r²SCAN+rVV10 relaxation, perturbation theory and Allen–Feldman sums in our DFT code (103 atoms): 2,842 s on 16 vCPUs (AMD EPYC)."]}